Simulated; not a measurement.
{"formula": "Mg2Ir3PdSn4", "space_group": "P-4m2", "property": "relaxed structure and formation energy", "method": {"name": "r²SCAN", "program": "our DFT code", "known_error": "On alloys and other crystals with few anions or none in our tests, it missed measured formation enthalpies by 0.05 eV per atom and volumes by 1.5% on average. Its competing phases and elements may have used any of our builds. Put on one zero, their energies agreed within 0.13 meV per atom in nine of ten, but about one magnetic run in fifty ended in another state."}, "notes": ["The values with spin–orbit coupling rest on a further run, with no atom moved. All the others leave it out. In our tests on six compounds, our DFT code and VASP differed by 0.01 eV per atom on average in the coupling's effect on the formation energy.", "The hull is built from a list of measured and predicted phases of these elements, in the same method. Most of those were relaxed by a learned potential and then loosely by DFT, which in a few left the potential's cell as it was.", "In our tests the cohesive energies of 22 transition metals missed by 0.4 eV per atom on average, and a compound carries its elements' errors in proportion.", "The states at the Fermi level are averaged over about 0.1 eV.", "A label such as Ir1 counts that element's sites, in the structure's order.", "Our list of phases has no other structure of this formula, so none was compared.", "r²SCAN puts grey tin, the reference for Sn, about 0.1 eV per atom too far below white tin, the metal (against the real difference in Mehl et al., arXiv:2010.07168). So a metal's formation energy can be about 0.1 eV too high for each Sn atom, as our fit to measured intermetallics also finds, with a wide scatter. That changes its energy above the hull only where elemental Sn is a competing phase."], "structure": {"cell": {"a": 4.183, "c": 11.683}, "sites": [["Mg", "2g", 0, 0.5, 0.273], ["Pd", "1a", 0, 0, 0], ["Ir", "1b", 0.5, 0.5, 0], ["Ir", "2g", 0, 0.5, 0.6426], ["Sn", "1c", 0.5, 0.5, 0.5], ["Sn", "1d", 0, 0, 0.5], ["Sn", "2g", 0, 0.5, 0.8633]], "relaxed_in": "r²SCAN", "before_relaxation": {"source": "a guess, made by putting other elements into a known structure and scaling its cell", "space_group": "P-4m2", "cell": {"a": 4.215, "c": 11.451}, "sites": [["Mg", "2g", 0, 0.5, 0.2427], ["Pd", "1a", 0, 0, 0], ["Ir", "1b", 0.5, 0.5, 0], ["Ir", "2g", 0, 0.5, 0.6395], ["Sn", "1c", 0.5, 0.5, 0.5], ["Sn", "1d", 0, 0, 0.5], ["Sn", "2g", 0, 0.5, 0.8686]]}}, "values": {"formation_energy_eV_per_atom": -0.192, "energy_above_hull_meV_per_atom": 235, "cohesive_energy_eV_per_atom": 4.39, "band_gap_eV": 0.0, "states_at_fermi_level_per_eV_per_atom": 0.39, "unenhanced_sommerfeld_coefficient_mJ_per_K2_per_mol_of_atoms": 0.92, "density_g_per_cm3": 9.8, "volume_Å3_per_atom": 20.45, "magnetic_order": "none", "formation_energy_with_spin_orbit_eV_per_atom": -0.176, "band_gap_with_spin_orbit_eV": 0.0, "states_at_fermi_level_with_spin_orbit_per_eV_per_atom": 0.4, "dimensions_of_bonding": 3, "is_polar": false, "nearest_neighbours_Å": {"Ir–Sn": 2.58, "Pd–Sn": 2.63, "Mg–Ir": 3.12}, "neighbours": {"Mg": "4 Ir at 3.12 Å and 8 Sn (4 at 3.36 and 4 at 3.38 Å)", "Pd": "4 Sn at 2.63 Å and 4 Ir at 2.96 Å", "Ir1": "4 Sn at 2.63 Å and 4 Pd at 2.96 Å", "Ir2": "5 Sn (1 at 2.58 and 4 at 2.67 Å) and 4 Mg at 3.12 Å", "Sn1 and Sn2": "4 Ir at 2.67 Å, 4 Sn at 2.96 Å and 4 Mg at 3.38 Å [distorted cuboctahedron]", "Sn3": "3 Ir (1 at 2.58 and 2 at 2.63 Å), 2 Pd at 2.63 Å and 4 Mg at 3.36 Å"}, "shortest_distances_of_other_pairs_Å": {"Mg–Pd": 3.81}, "lowest_mixture_of_other_formulas": [{"formula": "IrSn2", "space_group": "Fm-3m", "share_of_atoms": 0.4, "formation_energy_eV_per_atom": -0.298, "structure_is_from": "the Materials Project"}, {"formula": "Mg2Ir3Sn", "space_group": "P-3m1", "share_of_atoms": 0.3, "formation_energy_eV_per_atom": -0.427, "structure_is_by_analogy": true}, {"formula": "Mg2Pd3Sn2", "space_group": "R3m", "share_of_atoms": 0.233, "formation_energy_eV_per_atom": -0.64, "structure_is_from": "OQMD"}, {"formula": "Mg2IrSn", "space_group": "P6_3/mmc", "share_of_atoms": 0.067, "formation_energy_eV_per_atom": -0.452, "structure_is_from": "OQMD"}], "energy_above_that_mixture_meV_per_atom": 235}, "notes_on_the_results": {"notes": ["DFT reaches this structure both by itself and after a learned potential has taken the relaxation's first steps. No distortion of lower symmetry was looked for, except any that an order of spins or orbitals brings, so the crystal may be unstable against one.", "The formation energy is relative to hcp Mg, fcc Ir, fcc Pd (ferromagnetic in r²SCAN, unlike the real metal; the moments lower that metal by about 10 meV per Pd atom) and grey Sn.", "No lower state came from starting with parallel or opposed spins."]}, "run_times": {"relaxation_and_ground_state": ["The learned potential PET-MAD, first guess at the structure, which DFT may not use (10 atoms): 17 s on 4 vCPUs (AMD EPYC).", "Our DFT code, r²SCAN single point, 11 runs: from 12 s (10 atoms, 144 k-points, light settings) to 69 s (20 atoms, 72 k-points, spin-polarised, light settings) on 4 vCPUs (AMD EPYC), summing to 5.6 min.", "Our DFT code, r²SCAN single point, 2 runs (20 atoms, 72 k-points, spin-polarised, light settings): 25 to 29 s each on 16 vCPUs (AMD EPYC).", "Our DFT code, r²SCAN relaxation (10 atoms, 196 k-points, 6 steps): 13 s on 16 vCPUs (AMD EPYC).", "Our DFT code, r²SCAN relaxation (10 atoms, 100 k-points, 6 steps): 25 s on 4 vCPUs (AMD EPYC).", "Our DFT code, r²SCAN single point with band energies (10 atoms, 256 k-points, bands at 121 k-points): 14 s on 16 vCPUs (AMD EPYC).", "Our DFT code, r²SCAN single point with density of states (10 atoms, 147 k-points, 1,176-point k-mesh for the density of states): 10 s on 16 vCPUs (AMD EPYC).", "Our DFT code, r²SCAN+SOC single point with density of states (10 atoms, 147 k-points, 1,176-point k-mesh for the density of states): 40 s on 16 vCPUs (AMD EPYC).", "Together these used 60 vCPU-minutes."]}}